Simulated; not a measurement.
{"formula": "Sc2V2O7", "space_group": "Fd-3m", "property": "electric field gradients and quadrupole couplings", "method": {"name": "r²SCAN+U (U = 1 eV on V)", "program": "dft", "known_error": "In our tests on 74 crystals, none a known magnet or with a U, 83 quadrupole couplings lay typically 10% from the measured ones, but small ones can be far off, and in four salts with nearly degenerate d orbitals Fe's Mössbauer splittings were mostly 1.6 to 3 times too large."}, "notes": ["The gradients are for atoms at rest. Vzz is the tensor's principal value of largest size. A coupling is the size of eQVzz/h, for the isotope's tabulated quadrupole moment Q (Stone, IAEA, INDC(NDS)-0833, 2021). A site's number counts its element's sites in the structure's order.", "The gradients are those of the magnetic state, whose order, uneven filling of the orbitals or slight distortion can give a site a gradient or an asymmetry that the structure's symmetry forbids. Where it makes a site's atoms differ, the largest is given. An NQR line leaves out the hyperfine field of that order, which would split it.", "The remaining notes are on the crystal's structure and ground state.", "r²SCAN+U can choose the wrong magnetic order, or give one to a crystal that really has none.", "A U can give moments to a compound with one d electron that really has none, as it does the metal SrVO₃, and VO₂, whose ions really pair."], "caution": "The crystal's structure or ground state is in some doubt; see the notes after the results.", "values": {"sites": {"Sc": {"Vzz_1e21_V_per_m2": -5.03, "asymmetry": 0.0, "isotope": "45Sc", "quadrupole_coupling_size_MHz": 26.8, "highest_NQR_line_MHz": 5.73}, "V": {"Vzz_1e21_V_per_m2": -4.63, "asymmetry": 0.0, "Vzz_axis": "along ⟨111⟩", "isotope": "51V", "quadrupole_coupling_size_MHz": 5.82, "highest_NQR_line_MHz": 1.25}, "O1": {"Vzz_1e21_V_per_m2": 0.0}, "O2": {"Vzz_1e21_V_per_m2": 0.93, "asymmetry": 0.79, "isotope": "17O", "quadrupole_coupling_size_MHz": 0.578, "highest_NQR_line_MHz": 0.158}}}, "structure": {"origin_choice": 2, "cell": {"a": 9.694}, "sites": [["Sc", "16c", 0, 0, 0], ["V", "16d", 0.5, 0.5, 0.5], ["O", "8a", 0.125, 0.125, 0.125], ["O", "48f", 0.4128, 0.125, 0.125]], "relaxed_in": "r²SCAN+U (U = 1 eV on V)", "starting_structure": "a calculated one from the Alexandria database"}, "ground_state": {"method": "r²SCAN+U", "program": "dft", "energy_above_hull_meV_per_atom": 56, "magnetic_order": "ferromagnetic"}, "notes_on_the_results": {"notes": ["Among the atoms of V, Vzz lies along 4 different directions.", "By Löwdin's projections, V's d orbitals hold 3.11 electrons, and dxy + dx²−y² − (dxz + dyz)/2 − dz² is −0.58, with z along the axis of Vzz. These counts move charge from anions to cations, so they compare only between sites with like neighbours, and to about 0.03 electron. A positive imbalance makes Vzz more positive, but uneven p orbitals, which aren't counted, often outweigh it.", "The remaining notes are on the crystal's structure and ground state.", "Another structure of this formula, one from the Materials Project in space group C2/m, lies 38 meV per atom below the crystal.", "The gap depends on the magnetic order: on the k-points of the final runs in r²SCAN+U, an order with opposed spins at +5.1 meV per V has a gap about 0.4 eV wider than the given order's.", "The electrons with a U may settle in several states, and this is the lowest that a search found in this cell."]}, "run_times": {"this_property": ["r²SCAN+U single point with electric field gradients (22 atoms, 6×6×6 k-mesh, spin-polarised): 26 s on 4 vCPUs (AMD EPYC).", "r²SCAN+U single point (22 atoms, 6×6×6 k-mesh, spin-polarised): 26 s on 4 vCPUs (AMD EPYC).", "Together these used 3.5 vCPU-minutes."]}}